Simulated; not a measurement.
{"formula": "Ba8RhPtAu2", "space_group": "P2/m", "property": "surface energy and work function", "of": {"face": "(0 1 0)", "terminations": ["Ba2Pt, with Ba2Au at 2.39 Å beneath it as cut", "Ba2Au, with Ba2Rh at 2.32 Å beneath it as cut"]}, "method": {"name": "r²SCAN on a slab", "program": "dft", "known_error": "In our r²SCAN tests, work functions were 0.2 eV too low on average and up to 0.7 (37 faces of 16 crystals), and five elements' mean surface energies within 21% of measurement; compounds' are untested."}, "notes": ["The surface stress is rough: in our test on one face of a metal, it went from 0.8 to 1.9 N/m with the mesh and the thickness.", "The cut breaks 3.4 Ba–Au (3.26 Å) and 3.4 Ba–Pt (3.17 Å) bonds per nm², for the two new faces together.", "The slab's two sides differ, so its energy and stress are their means, and any pair of numbers is in the order of the terminations.", "The slab is bare and stoichiometric. A learned potential (PET-OMat) chose its cut and starting positions, from which r²SCAN relaxed it, with its middle held. A reconstruction may have been missed, and no other thickness was tried.", "The values leave out spin–orbit coupling."], "structure": {"cell": {"a": 7.583, "b": 9.415, "c": 7.659, "beta": 90.56}, "sites": [["Ba", "2m", 0.2714, 0, 0.2973], ["Ba", "2n", 0.2789, 0.5, 0.3038], ["Ba", "4o", 0.2031, 0.2449, 0.8201], ["Rh", "1a", 0, 0, 0], ["Pt", "1b", 0, 0.5, 0], ["Au", "2l", 0.5, 0.2479, 0.5]], "relaxed_in": "r²SCAN", "starting_structure": "a calculated one from the Alexandria database", "slab": {"atoms": 24, "thickness_A": 18.8, "surface_cell": {"a": 7.58, "b": 7.66, "gamma": 89.4}}}, "values": {"mean_surface_energy_J_per_m2": 0.49, "work_function_eV": [2.29, 2.42], "mean_tensile_surface_stress_averaged_over_directions_N_per_m": 0.2, "outer_atoms_move_out_from_slab_middle_A": [{"Ba": 0.04, "Pt": -0.33}, {"Ba": -0.13, "Au": -0.06}]}, "ground_state": {"method": "r²SCAN", "program": "dft", "energy_above_hull_meV_per_atom": 0, "magnetic_order": "none"}, "notes_on_the_results": {"notes": ["Another cut of this face gives 0.5 J/m²."]}, "run_times": {"this_property": ["The learned potential PET-OMat, first guess at the structure, which DFT may not use (12 atoms): 9 s on 4 vCPUs (AMD EPYC).", "The learned potential PET-OMat, screening and relaxations of candidate slabs, 3 runs (at most 112 atoms): from 53 s (1 face) to 3.5 min (13 faces) on 16 vCPUs (AMD EPYC), summing to 5.3 min.", "r²SCAN relaxation in a fixed cell, 6 runs (cell with vacuum): from 85 s (24 atoms, 20 k-points, 6 steps) to 3.5 min (48 atoms, 12 k-points, 7 steps) on 16 vCPUs (Intel Xeon), summing to 13 min.", "r²SCAN single point, 11 runs: from 45 s (12 atoms, 432 k-points) to 3.1 min (48 atoms, 24 k-points, cell with vacuum) on 16 vCPUs (Intel Xeon), summing to 19 min.", "Together these used 9.9 vCPU-hours.", "These runs were for 6 cuts of its faces together."]}}